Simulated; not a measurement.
{"formula": "Sr2PtSn3", "space_group": "Cm", "property": "orbital make-up of the electronic states", "method": {"name": "r²SCAN, with Löwdin's projections of the states", "program": "our DFT code", "known_error": "In our tests on 61 crystals, our DFT code and VASP agreed within 0.05 eV on a centre and 1 point on a share nine times in ten, but another choice of orbitals often changes a share by 10 to 60% of itself, and typically moves a centre by 0.1 eV, or by 0.3 for an early metal's d and 0.7 for a metal's p."}, "notes": ["Our DFT code projects the states on free atoms' orbitals, made orthogonal by Löwdin's method, and our own script averages over energy, so counts and shares are approximate.", "A shell's centre is the mean energy of the middle 80% of its filled states, over all its element's atoms, and its marks are the means around their 10% and 90% points. Its count includes its share of the bonds, so a formally empty shell has one too.", "Energies are from the Fermi level, and states are counted down to −12 eV, or −17 for Sn 5s and Sn 5p. A shell may have gaps between its marks, so its centre is a mean and needn't be a level. Weight in a distant band can pull a mark far out, and the centre too.", "Densities of states are of both spins, and are converged to about 5%, except beside narrow peaks and in dips. Those at the Fermi level are averaged over about 0.1 eV, so beside a steep edge they take in its tail.", "The rest of the states lies in shells that aren't named, such as most elements' outer s, or in no orbital, as between the atoms. Most metals' empty p shells aren't projected on, so their neighbours' counts and shares take in part of that weight.", "The empty d shell of Sr is projected on for the shares, and not for the counts.", "The d shell of Sr is wide enough to take in part of the neighbours' states, so its weight at the Fermi level can be too high.", "These states are calculated without spin–orbit coupling, which would split Pt 5d and Sn 5p."], "structure": {"cell": {"a": 11.385, "b": 4.938, "c": 8.037, "beta": 133.19}, "sites": [["Sr", "2a", 0, 0, 0], ["Sr", "2a", 0.1136, 0, 0.6075], ["Pt", "2a", 0.3747, 0, 0.5584], ["Sn", "2a", 0.3846, 0, 0.2201], ["Sn", "2a", 0.6794, 0, 0.9657], ["Sn", "2a", 0.7317, 0, 0.4035]], "relaxed_in": "r²SCAN", "starting_structure": "a calculated one from the Alexandria database"}, "values": {"filled_shells": {"Pt 5d": {"electrons_per_atom": 9.2, "centre_eV": -3.27, "lower_mark_eV": -4.3, "upper_mark_eV": -1.8}, "Sn 5s": {"electrons_per_atom": 1.6, "centre_eV": -7.6, "lower_mark_eV": -9.7, "upper_mark_eV": -2.7}, "Sn 5p": {"electrons_per_atom": 3.1, "centre_eV": -2.86, "lower_mark_eV": -6.2, "upper_mark_eV": -0.7}}, "states_at_the_fermi_level_per_eV_per_atom": 0.3, "mean_states_per_eV_per_atom_in_ranges_from_the_fermi_level": {"−1.5 to 0 eV": 0.41, "−0.3 to 0 eV": 0.26, "0 to 0.3 eV": 0.51, "0 to 1.5 eV": 0.53}, "shares_at_the_fermi_level_percent": {"Sn 5p": 49, "Sr 4d": 26, "Pt 5d": 9, "Sn 5s": 8, "the rest": 9}, "states_at_the_fermi_level_per_eV_per_atom_of_its_element": {"Sr 4d": 0.23, "Pt 5d": 0.16, "Sn 5s": 0.046, "Sn 5p": 0.29}}, "ground_state": {"method": "r²SCAN", "program": "our DFT code", "energy_above_hull_meV_per_atom": 72, "magnetic_order": "none"}, "notes_on_the_results": {"notes": ["Within 1.5 eV of the Fermi level the density of states, per eV and atom and averaged over about 0.1 eV, is highest (0.78) at −0.80 eV. It stays above half of that from −0.97 to −0.53 eV. Within 1.5 eV of the Fermi level it is lowest (0.25) at −0.20 eV."]}, "run_times": {"this_property": ["Our DFT code, r²SCAN single point with density of states, 2 runs (6 atoms, 9×9×9 k-mesh, 16×16×16 k-mesh for the density of states): 81 to 94 s each on 16 vCPUs (AMD EPYC).", "Of these, the runs added for the analysis of the shells (methods run: r²SCAN) used 25 vCPU-minutes.", "Of these, the runs added for the analysis of the Fermi level (methods run: r²SCAN) used 22 vCPU-minutes.", "A calculation may also rest on runs that weren't added for it."]}}